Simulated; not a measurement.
{"formula": "BaDy2CoO5", "space_group": "Immm", "property": "lattice thermal conductivity", "of": {"temperature_K": 300}, "method": {"name": "harmonic phonons by finite displacements in r²SCAN+U", "program": "Our DFT code for the forces and phonopy 4.13 for the interpolation, with our own scripts for the force constants and sums", "known_error": "In our tests of r²SCAN, 11 of 136 crystals with a measured structure had an imaginary mode, and in 7 crystals whose lowest mode was at 20i to 73i cm⁻¹, VASP's lay within 9 cm⁻¹ of it."}, "notes": ["Its magnetic state has less symmetry than its space group, as has any distortion that comes with it, which can split modes, and where it makes two kinds of one named point, the softer is listed.", "Our tests of these vibrations against measurement had no crystal with a partly filled 4f shell in the core.", "The remaining notes are on the crystal's structure and ground state.", "A real form can lie above another if it is made at high pressure or temperature. DFT can also misrank two forms, as r²SCAN puts rutile above anatase, and hcp Co above bcc.", "Dy is calculated as trivalent, with its 4f electrons held in the core, so their moment and levels are left out. Its PAW file is pslibrary's, regenerated with an added f projector that was set by agreement with VASP.", "In our tests on oxides, the gap in r²SCAN with a U missed measured ones by 0.5 eV on average, and was about as often too wide as too narrow.", "r²SCAN+U can choose the wrong magnetic order, or give one to a crystal that really has none."], "caution": "The crystal's structure or ground state is in some doubt; see the notes after the results.", "values": {"conductivity_W_per_m_K": null}, "structure": {"cell": {"a": 3.747, "b": 5.772, "c": 11.476}, "sites": [["Ba", "2a", 0, 0, 0], ["Dy", "4j", 0.5, 0, 0.2965], ["Co", "2c", 0.5, 0.5, 0], ["O", "2d", 0.5, 0, 0.5], ["O", "8l", 0, 0.241, 0.3491]], "relaxed_in": "r²SCAN+U (U = 2.3 eV on Co)", "starting_structure": "a measured one from the Crystallography Open Database"}, "ground_state": {"method": "r²SCAN+U", "program": "our DFT code", "energy_above_hull_meV_per_atom": 12, "magnetic_order_without_4f_moments": "antiferromagnetic"}, "notes_on_the_results": {"notes": ["No conductivity was calculated, since the Boltzmann equation needs every phonon to be real.", "There are imaginary modes at 1 of the 6 wavevectors that were calculated. The lowest calculated mode is 48i cm⁻¹ at Γ. It has 41% of its kinetic energy on O, 32% on Co, 16% on Dy and 11% on Ba, and moves the atoms mostly along b. O moves furthest. So the crystal would distort at 0 K, unless zero-point motion prevents it. Heat can make such a structure stable, which harmonic phonons can't show.", "The remaining notes are on the crystal's structure and ground state.", "The crystal lies 12 meV per atom above another structure of this formula, one from the Materials Project in space group Pnma."]}, "run_times": {"this_property": ["Our DFT code, r²SCAN+U single point, 5 runs (spin-polarised): from 5 s to 5 s (both of those: 36 atoms, 48 k-points) on one H100 GPU, summing to 26 s.", "Our DFT code, r²SCAN+U single point, 57 runs (spin-polarised): from 21 s (18 atoms, 96 k-points) to 3.7 min (36 atoms, 48 k-points) on 16 vCPUs, summing to 60 min.", "Our DFT code, r²SCAN+U single point, 20 runs (spin-polarised): from 71 s (18 atoms, 96 k-points) to 6.4 min (36 atoms, 48 k-points) on 4 vCPUs, summing to 65 min.", "Our DFT code, PBEsol+U single point, 5 runs (18 atoms, spin-polarised): from 5 s (30 k-points, light settings) to 93 s (200 k-points) on 4 vCPUs, summing to 2.6 min.", "Our DFT code, PBEsol+U search for the lowest filling of the orbitals, 2 runs (18 atoms, 15 k-points, spin-polarised, light settings): 9 to 32 s each on 4 vCPUs (Intel Xeon).", "Our DFT code, PBEsol+U relaxation (18 atoms, 36 k-points, spin-polarised, 6 steps): 2.5 min on 4 vCPUs (Intel Xeon Platinum 8175M).", "Our DFT code, PBEsol+U single point with band energies, 3 runs (18 atoms, 200 k-points, spin-polarised): from 44 s (bands at 33 k-points) to 67 s (bands at 11 k-points) on 4 vCPUs, summing to 2.9 min.", "Our DFT code, PBEsol+U DFPT permittivity and Born charges with their ground state (18 atoms, 72 k-points, 288-point k-mesh for the field's response in a reduced basis, spin-polarised): 2.9 min on one H100 GPU.", "phonopy, phonon spectrum and thermal properties from given force constants (9 atoms): 3 s on 4 vCPUs (AMD EPYC).", "phonopy, phonon density of states from given force constants (9 atoms): 3 s on 4 vCPUs (AMD EPYC).", "Together these used 21 vCPU-hours and 3.3 min of an H100."]}}